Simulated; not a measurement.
{"formula": "La5CuIn4", "space_group": "P4/mmm", "property": "orbital make-up of the electronic states", "method": {"name": "r²SCAN, with Löwdin's projections of the states", "program": "our DFT code", "known_error": "In our tests on 61 crystals, our DFT code and VASP agreed within 0.05 eV on a centre and 1 point on a share nine times in ten, but another choice of orbitals often changes a share by 10 to 60% of itself, and typically moves a centre by 0.1 eV, or by 0.3 for an early metal's d and 0.7 for a metal's p."}, "notes": ["Our DFT code projects the states on free atoms' orbitals, made orthogonal by Löwdin's method, and our own script averages over energy, so counts and shares are approximate.", "A shell's centre is the mean energy of the middle 80% of its filled states, over all its element's atoms, and its marks are the means around their 10% and 90% points. Its count includes its share of the bonds, so a formally empty shell has one too.", "Energies are from the Fermi level, and states are counted down to −12 eV, or −17 for La 5d, In 5s and In 5p. A shell may have gaps between its marks, so its centre is a mean and needn't be a level. Weight in a distant band can pull a mark far out, and the centre too.", "Densities of states are of both spins, and are converged to about 5%, except beside narrow peaks and in dips. Those at the Fermi level are averaged over about 0.1 eV, so beside a steep edge they take in its tail.", "The rest of the states lies in shells that aren't named, such as most elements' outer s, or in no orbital, as between the atoms. Most metals' empty p shells aren't projected on, so their neighbours' counts and shares take in part of that weight.", "The d shell of La is wide enough to take in part of the neighbours' states, so its weight in the filled states and at the Fermi level can be too high.", "The f shell of La is empty in the free atom, so its count is mixed in from other states, and its weight in the filled states and at the Fermi level depends much on the projection.", "These states are calculated without spin–orbit coupling, which would split In 5p."], "caution": "The crystal's structure or ground state is in some doubt; see the notes after the results.", "structure": {"cell": {"a": 3.722, "c": 21.295}, "sites": [["La", "1a", 0, 0, 0], ["La", "2g", 0, 0, 0.2086], ["La", "2g", 0, 0, 0.4169], ["Cu", "1d", 0.5, 0.5, 0.5], ["In", "2h", 0.5, 0.5, 0.1047], ["In", "2h", 0.5, 0.5, 0.3139]], "relaxed_in": "r²SCAN", "starting_structure": "a calculated one from the Alexandria database"}, "values": {"filled_shells": {"La 5d": {"electrons_per_atom": 2.2, "centre_eV": -1.69, "lower_mark_eV": -4.9, "upper_mark_eV": -0.2}, "La 4f": {"electrons_per_atom": 0.1, "centre_eV": -1.06, "lower_mark_eV": -3.4, "upper_mark_eV": -0.2}, "Cu 3d": {"electrons_per_atom": 9.7, "centre_eV": -2.96, "lower_mark_eV": -3.2, "upper_mark_eV": -2.6}, "In 5s": {"electrons_per_atom": 1.2, "centre_eV": -5.29, "lower_mark_eV": -6.3, "upper_mark_eV": -3.3}, "In 5p": {"electrons_per_atom": 2.0, "centre_eV": -1.42, "lower_mark_eV": -3.8, "upper_mark_eV": -0.4}}, "states_at_the_fermi_level_per_eV_per_atom": 0.77, "mean_states_per_eV_per_atom_in_ranges_from_the_fermi_level": {"−1.5 to 0 eV": 0.8, "−0.3 to 0 eV": 0.76, "0 to 0.3 eV": 0.7, "0 to 1.5 eV": 1.01}, "shares_at_the_fermi_level_percent": {"La 5d": 63, "In 5p": 20, "La 4f": 6, "Cu 3d": 2, "In 5s": 2, "the rest": 6}, "states_at_the_fermi_level_per_eV_per_atom_of_its_element": {"La 5d": 0.97, "La 4f": 0.098, "Cu 3d": 0.17, "In 5s": 0.039, "In 5p": 0.39}}, "ground_state": {"method": "r²SCAN", "program": "our DFT code", "energy_above_hull_meV_per_atom": 38, "magnetic_order": "ferrimagnetic", "kind_of_order_is_decided_in_this_method": false}, "notes_on_the_results": {"notes": ["Within 1.5 eV of the Fermi level the density of states, per eV and atom and averaged over about 0.1 eV, is highest (1.76) at the upper end of that range. Within 1.5 eV of the Fermi level it is lowest (0.64) at −1.20 eV.", "The remaining notes are on the crystal's structure and ground state.", "The magnetic order is undecided, since the lowest states are too close to rank with confidence. DFT often gives a metal weak moments that the real one lacks, so this one's may not be real."]}, "run_times": {"this_property": ["Our DFT code, r²SCAN single point with density of states, 2 runs (10 atoms, 1,296-point k-mesh for the density of states, spin-polarised): 87 s (300 k-points) and 2.1 min (588 k-points) on 16 vCPUs (AMD EPYC)."]}}